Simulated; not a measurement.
{"formula": "In4Se3", "space_group": "Pnnm", "property": "sound speeds, the Debye temperature, and rough estimates of the thermal conductivity", "method": {"name": "Christoffel's equation for sound, starting from the crystal as relaxed in optB86b-vdW", "program": "VASP 6.6.1", "run_in": "optB86b-vdW", "by_quantity": ["Debye temperature, longitudinal speed of sound, transverse speed of sound: optB86b-vdW, from the elastic constants"], "in_general": "The elastic constants, from strained cells in the ground state's own method, give the speeds and the Debye temperature. Cahill's model gives the conductivity of a glass, and Slack's formula a rough one for the crystal, with no scattering calculated and the anharmonicity guessed from Poisson's ratio. In our test on 51 measured crystals, with r²SCAN's elastic constants, Slack's was typically off by a factor of 2.6, either way. The ground state's own program gives the stresses. Our own scripts fit the elastic constants to them, and apply the published formulas."}, "values": {"longitudinal_sound_speed_of_a_polycrystal_in_km/s": 3.05, "shear_sound_speed_of_a_polycrystal_in_km/s": 1.69, "Debye_mean_of_the_sound_speeds_in_km/s": 1.86, "highest_sound_speed_in_any_direction_in_km/s": 3.43, "lowest_sound_speed_in_any_direction_in_km/s": 1.26, "acoustic_impedance_of_a_polycrystal_in_MRayl": 18.0, "Debye_temperature_from_the_elastic_constants_in_K": 182, "least_lattice_thermal_conductivity_at_300_K_by_Cahill's_model_in_W/(m_K)": 0.38, "lattice_thermal_conductivity_at_300_K_by_Slack's_formula_in_W/(m_K)": 0.8}, "structure": {"cell": {"a": 12.381, "b": 15.251, "c": 4.143}, "sites": [["In", "4g", 0.0211, 0.1832, 0], ["In", "4g", 0.1029, 0.4237, 0], ["In", "4g", 0.1445, 0.0299, 0], ["In", "4g", 0.1637, 0.7095, 0], ["Se", "4g", 0.3449, 0.4194, 0], ["Se", "4g", 0.3514, 0.0933, 0], ["Se", "4g", 0.3657, 0.7698, 0]], "relaxed_in": "optB86b-vdW", "starting_structure": "a calculated one from the Materials Project"}, "notes_on_the_results": {"notes": ["Sound, from the elastic constants by VASP's optB86b-vdW: in a polycrystal 3.05 km/s lengthwise and 1.69 in shear, from a bulk modulus of 32.5 GPa, a shear modulus of 16.8 GPa and a density of 5.91 g/cm³. Its acoustic impedance is 18.0 MRayl.", "The three waves' speeds in km/s are 3.21, 1.70 and 1.58 along a; 2.58, 2.15 and 1.70 along b; 3.23, 2.15 and 1.58 along c. Over all directions they range from 1.26 to 3.43.", "Debye temperature: 182 K, from a mean speed of 1.86 km/s, which is over the single crystal's directions and weights the slowest waves most.", "Cahill's model gives 0.38 W/(m K) at 300 K for the conductivity that its lattice would have as a glass, which is roughly the least that it could have.", "Slack's formula gives 0.77 W/(m K) at 300 K, for 28 atoms in the primitive cell and a Grüneisen parameter of 1.65, which is only guessed from Poisson's ratio, 0.28. No scattering of phonons was calculated."]}, "run_times": {"this_calculation": ["The learned potential PET-OMat, finite-difference Hessian to precondition DFT's relaxation, 7 runs (28 atoms): 10 to 20 s each on 4 vCPUs (AMD EPYC), summing to 2.0 min.", "VASP, optB86b-vdW relaxation in a fixed cell for the elastic constants, 7 runs (28 atoms, 280 k-points): from 85 min (3 steps) to 2.7 h (4 steps) on 32 vCPUs, summing to 13 h.", "VASP, optB86b-vdW single point for the elastic constants (28 atoms, 280 k-points): 39 min on 32 vCPUs (AMD EPYC).", "Together these used 441 vCPU-hours."]}}